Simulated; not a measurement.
{"title": "Diffusion of Zr through hexagonal NbN, by Nb vacancies", "series": ["Guests in hexagonal NbN, on the Nb site", "Zr in conducting nitrides, on a metal's site"], "method": "Plane-wave PAW DFT in our DFT code, in a neutral periodic cell of the ideal crystal, of fixed size, at 0 K, with no zero-point energy or spin–orbit coupling. The learned potential PET-OMat-S 1.0 proposed starting structures, and gives none of the values. r²SCAN relaxed them with quicker settings: a 2×2×2 k-mesh, a smearing of 0.2 eV, coarser grids, larger cores for a host's late metals, and plane waves that fade out around 390 eV. r²SCAN's energies are single points at those structures, on a 6×6×6 mesh (interpolated from a coarser one) with that cutoff at 510 eV and a search for lower electronic and magnetic states, and are extrapolated from a smearing of 0.1 eV to none. PBEsol, RPBE and optB86b-vdW gave single points on the coarse mesh, with spin only where r²SCAN has moments and with those structures stretched to each one's own lattice, and take r²SCAN's correction for the mesh.", "search": "The potential found 8 forms and tried 34 paths between them. r²SCAN then made 9 relaxations, screened the saddles that could matter by single points, and made 5 climbing-image elastic bands, from bent starts. No saddle's vibrations were calculated. The search allows one vacancy, within 5.2 Å of the guest, and at most one host atom on a wrong site, so it leaves out clusters of vacancies. This is diffusion through the perfect lattice, while in a real film grain boundaries are often much faster.", "definitions": "The migration barrier is the highest saddle of the lowest path found on which the guest can travel without end, over the defect's lowest form. The pair has to travel as a whole, so the vacancy must also get round the guest, or leave it and come back. A binding energy is positive where the two attract. The activation energies are the highest saddle over the lone guest on its site, with and without the cost of making the vacancy, and hold at low temperature while few guests are paired. But where a vacancy costs less than the binding energy, most guests on these sites are paired in equilibrium, so the one with equilibrium vacancies counts from the pair, and equals the migration barrier. Clusters aren't allowed for. A guest that prefers another sort of site has to pay that difference too. A removed host atom goes to a reservoir at either of two limits. Each is where the host meets that pure element (body-centred cubic Nb; N₂ gas) or, if that comes first, where the other element's vacancies cost nothing. Each method has its own limits, which are named as in r²SCAN. These are outer bounds, which ignore antisites, the host's other compounds and any that the guest would form. A relaxation volume is by how much the defect would swell the crystal at a fixed shape (which the bulk modulus also assumes), and directions are on the conventional cell's three axes.", "known_errors": "Against measurements, the main method's activation energies with equilibrium vacancies, taken at a pure element's chemical potential or midway between the two and not at these records' narrower limits, were 51% off on average (2.25 eV, and at worst 101% too high, for Mo in MoSi₂) for 10 cases in TiC, ZrC, NbC, NiAl, MoSi₂, TiSi₂, CoSi₂ and TiN, and 9 were too high. That misses our mark for the values. The other functionals erred alike. The cell's size and the search's limits explain a part. The rest, which wasn't tested, is probably that real samples are off stoichiometry, and diffuse by clusters of defects or along boundaries. So diffusion in a real film may be many decades faster. The barrier wasn't checked apart from the other terms. In tests, a final mesh 1.6 times as dense moved 9 barriers by 0.01 eV on average (0.4% of their size, and 0.03 eV at most), and 21 vacancies' formation energies by 0.03 eV on average (1.4% of their size, and 0.13 eV at most). Cells of twice the size moved 14 barriers by 0.09 eV on average (3.0% of their size, and 0.39 eV at most), and 12 vacancies' formation energies by 0.07 eV on average (2.3% of their size, and 0.29 eV at most). VASP in our DFT code's place moved 7 barriers by 0.01 eV on average (0.3% of their size, and 0.02 eV at most), and 4 vacancies' formation energies by 0.01 eV on average (0.3% of their size, and 0.02 eV at most). The search can miss a lower path or form. Of 53 routes that a test searched again, twice as hard and with other potentials, 4 ended with a saddle or a resting form over 0.1 eV lower, and 2 with one that much higher, by up to 23% of the barrier. Binding energies are less sure in proportion. The denser mesh moved 7 of them by 0.03 eV on average (9% of their size, and 0.06 eV at most), and the larger cells moved 10 by 0.04 eV (10%, and 0.14 eV at most).", "host": {"name": "hexagonal NbN", "structure": "WC type", "space_group": "P-6m2 (187)", "r²SCAN lattice constants, Å": [2.953, 2.953, 2.876], "r²SCAN bulk modulus, GPa": 332, "supercell": "128 sites, at least 11.5 Å from their images", "formation energy, eV per atom": {"r²SCAN": -1.33, "PBEsol": -1.33, "RPBE": -0.95, "optB86b-vdW": -1.34}, "r²SCAN mean Bader charges, e": {"Nb": 1.59, "N": -1.59}, "r²SCAN chemical potentials, in eV from the pure elements'": {"Nb-rich": {"Nb": 0.0, "N": -2.66}, "N-rich": {"Nb": -2.66, "N": 0.0}}}, "values": {"migration barrier, eV": {"r²SCAN": 3.13, "PBEsol": 3.14, "RPBE": 2.96, "optB86b-vdW": 3.09}, "vacancy's formation energy, eV": {"against pure Nb": {"r²SCAN": 3.69, "PBEsol": 3.69, "RPBE": 3.07, "optB86b-vdW": 3.71}, "Nb-rich": {"r²SCAN": 3.69, "PBEsol": 3.69, "RPBE": 3.07, "optB86b-vdW": 3.71}, "N-rich": {"r²SCAN": 1.03, "PBEsol": 1.03, "RPBE": 1.17, "optB86b-vdW": 1.04}}, "activation energy with equilibrium vacancies, eV": {"Nb-rich": {"r²SCAN": 6.39, "PBEsol": 6.48, "RPBE": 5.66, "optB86b-vdW": 6.45}, "N-rich": {"r²SCAN": 3.73, "PBEsol": 3.82, "RPBE": 3.75, "optB86b-vdW": 3.78}}, "binding energy of the lowest pair, eV": {"r²SCAN": 0.42, "PBEsol": 0.35, "RPBE": 0.37, "optB86b-vdW": 0.35}, "activation energy at a fixed concentration of vacancies, eV": {"r²SCAN": 2.7, "PBEsol": 2.79, "RPBE": 2.58, "optB86b-vdW": 2.74}, "r²SCAN binding energy of a pair 5.11 Å apart, partly with the quicker settings, eV": 0.11, "the path's highest hop that moves the guest": {"in which": "the guest moves 2.82 Å", "its top over the lowest pair, eV": {"r²SCAN": 2.44, "PBEsol": 2.47, "RPBE": 2.33, "optB86b-vdW": 2.44}}, "directions": "That barrier is for travel within the (0 0 1) plane or any equivalent. A vacancy that goes further than 5.2 Å from the guest wasn't tried, and might open more directions at that barrier.", "migration barrier in all three dimensions (an upper bound), eV": {"r²SCAN": 3.29, "PBEsol": 3.29, "RPBE": 3.1, "optB86b-vdW": 3.24}, "agreement": "r²SCAN, PBEsol, RPBE and optB86b-vdW put the migration barrier from 2.96 to 3.14 eV, a spread of 6% of r²SCAN's value."}, "rates": {"about": "Each is log₁₀ of a rate in s⁻¹, as ν exp(−E/kT) with that functional's energy. ν is 4.4 THz, the frequency in a sine-shaped well of the limiting hop's r²SCAN height, length and mass. That leaves out the entropy and the number of equivalent hops, which can add two or more decades, and an error of 0.1 eV is 0.75 decades at 400 °C.", "one pair's passages over the highest saddle": {"100 °C": {"r²SCAN": -29.6, "PBEsol": -29.8, "RPBE": -27.3, "optB86b-vdW": -29.1}, "400 °C": {"r²SCAN": -10.8, "PBEsol": -10.9, "RPBE": -9.5, "optB86b-vdW": -10.5}, "800 °C": {"r²SCAN": -2.0, "PBEsol": -2.1, "RPBE": -1.2, "optB86b-vdW": -1.9}}}, "the lowest form, in r²SCAN": {"form": "The guest is on a site of Nb, 0.07 Å from its centre. Empty site: Nb (2.9 Å from the guest).", "guest's nearest atoms' distances, Å": {"N": [2.22, 2.22, 2.28, 2.28, 2.29, 2.29], "Nb": [2.88]}, "guest's Bader charge, e": 1.92, "guest's Bader volume, Å³": 11.2, "guest's moment, μB": 0.0, "relaxation volume, Å³": -2.2, "atoms around the guest (x y z from it, Å)": "N 1.34 -0.91 1.52; N 1.34 -0.91 -1.52; N -0.05 1.75 1.46; N -0.05 1.75 -1.46; N -1.56 -0.83 1.46; N -1.56 -0.83 -1.46; Nb 1.41 -2.52 0.00; Nb -0.07 0.01 2.88; Nb -0.07 0.01 -2.88; Nb -1.54 -2.54 0.00; Nb 1.45 2.61 0.00; Nb -1.54 2.59 0.00; Nb -3.03 0.03 0.00"}, "the highest saddle, in r²SCAN": {"on a hop in which": "an atom of Nb moves 2.87 Å", "that atom's nearest atoms' distances, Å": {"N": [1.99, 1.99, 2.42, 2.42, 2.49, 2.49], "Nb": [2.49]}, "guest's nearest atoms' distances, Å": {"N": [2.22, 2.22, 2.28, 2.28, 2.29, 2.29], "Nb": [2.89, 2.89]}, "guest's Bader charge, e": 1.92, "guest's Bader volume, Å³": 11.2, "guest's moment, μB": 0.0, "relaxation volume, Å³": 0.4, "atoms around the guest (x y z from it, Å)": "N 1.33 -0.92 1.53; N 1.33 -0.92 -1.53; N -0.09 1.76 1.45; N -0.09 1.76 -1.45; N -1.55 -0.85 -1.46; N -1.55 -0.85 1.46; Nb -0.09 0.00 -2.89; Nb -0.09 0.00 2.89; Nb 1.40 -2.54 0.00; Nb 1.39 2.62 0.00; Nb -2.99 0.01 0.00; Nb -1.54 -2.57 0.00; Nb -1.57 2.59 0.00"}, "path": {"about": "Energies here are r²SCAN's with the quicker settings, over form A, which is the lowest with the final ones. These hops can be repeated without end, and each round advances the guest by 2.56 Å along [1 -1 0] on average.", "forms": {"A": {"energy, eV": 0.0, "form": "The guest is on a site of Nb, 0.07 Å from its centre. Empty site: Nb (2.9 Å from the guest)."}, "B": {"energy, eV": 0.31, "form": "The guest is on a site of Nb, 0.01 Å from its centre. Empty site: Nb (5.1 Å from the guest)."}, "C": {"energy, eV": 0.34, "form": "The guest is on a site of Nb, 0.02 Å from its centre. Empty site: Nb (5.1 Å from the guest)."}}, "hops": [{"from": "A", "to": "B", "in which": "an atom of Nb moves 2.87 Å", "top, eV": 3.11}, {"from": "B", "to": "A", "in which": "an atom of Nb moves 2.87 Å", "top, eV": 3.11}, {"from": "A", "to": "C", "in which": "an atom of Nb moves 2.88 Å", "top, eV": 3.04}, {"from": "C", "to": "A", "in which": "an atom of Nb moves 2.88 Å", "top, eV": 3.04}, {"from": "A", "to": "A", "in which": "the guest moves 2.82 Å", "top, eV": 2.47}]}, "run_times": ["r²SCAN relaxation of the perfect supercell, in our DFT code (128 atoms): 78 s on 16 vCPUs (AMD EPYC).", "r²SCAN single points at the full cutoff, on the fine mesh with a search for lower electronic states, and on the coarse mesh, in our DFT code, 2 runs (127 to 128 atoms): 542 to 914 s each on 16 vCPUs (AMD EPYC).", "single points in PBEsol, RPBE, optB86b-vdW, in our DFT code, 2 runs (127 to 128 atoms): 111 to 141 s each on 8 vCPUs (AMD EPYC).", "relaxations of a reference crystal or molecule in each functional, in our DFT code, 8 runs (1 to 2 atoms): 7 to 19 s each on 8 vCPUs (AMD EPYC).", "a search for forms and paths with the learned potential PET-OMat-S 1.0, which only proposes structures (127 atoms): 475 s on 8 vCPUs (AMD EPYC).", "a stretch of the search for the lowest path, which is many r²SCAN relaxations and elastic bands, in our DFT code (127 atoms): 152 s on one H100.", "r²SCAN single points at the full cutoff, on the fine mesh with a search for lower electronic states, and on the coarse mesh, in our DFT code, 7 runs (127 to 128 atoms): 39 to 86 s each on one H100.", "single points in PBEsol, RPBE, optB86b-vdW, in our DFT code, 2 runs (127 to 128 atoms): 14 to 83 s each on one H100.", "a search for single sites' forms with the learned potential PET-OMat-S 1.0, which only proposes structures, 2 runs (127 to 128 atoms): 67 to 329 s each on 4 vCPUs (AMD EPYC).", "r²SCAN relaxations of one site, in our DFT code, 2 runs (127 to 128 atoms): 79 to 106 s each on 8 vCPUs (AMD EPYC, AMD EPYC 9755)."]}